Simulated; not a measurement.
{"formula": "PtSi3P2", "space_group": "P1", "property": "surface energy and band edges", "of": {"face": "(1 1 -1)", "terminations": ["2 P, with SiP at 0.15 Å beneath it as cut", "2 Si, with 3 Si at 0.24 Å beneath it as cut"]}, "method": {"name": "r²SCAN on a slab", "program": "dft"}, "notes": ["The cut breaks 2.8 Pt–P (2.45 to 2.46 Å), 2.8 Pt–Si (2.37 to 2.39 Å), 2.8 Si–P (2.27 Å) and 1.4 Si–Si (2.36 Å) bonds per nm², for the two new faces together.", "The slab's two sides differ, so its energy and stress are their means, and any pair of numbers is in the order of the terminations.", "The slab is bare and stoichiometric. A learned potential (PET-OMat) chose its cut.", "The values leave out spin–orbit coupling."], "caution": "Some of these results are doubtful; see the notes after them.", "structure": {"cell": {"a": 4.868, "b": 5.502, "c": 8.104, "alpha": 91.51, "beta": 93.48, "gamma": 108.03}, "sites": [["Pt", "1a", 0, 0, 0], ["Pt", "1a", 0.1471, 0.283, 0.442], ["Si", "1a", 0.2045, 0.7375, 0.8379], ["Si", "1a", 0.3245, 0.0389, 0.2457], ["Si", "1a", 0.5012, 0.3092, 0.6743], ["Si", "1a", 0.7083, 0.6155, 0.1107], ["Si", "1a", 0.8134, 0.2471, 0.1961], ["Si", "1a", 0.8156, 0.8932, 0.5152], ["P", "1a", 0.339, 0.403, 0.9203], ["P", "1a", 0.4431, 0.682, 0.3273], ["P", "1a", 0.6423, 0.9778, 0.7593], ["P", "1a", 0.9427, 0.5554, 0.6046]], "relaxed_in": "r²SCAN", "starting_structure": "a calculated one from the Materials Project", "slab": {"atoms": 72, "thickness_A": 17.4, "surface_cell": {"a": 8.4, "b": 9.2, "gamma": 113.5}}}, "values": {"mean_surface_energy_J_per_m2": null, "ionisation_energy_eV": null, "electron_affinity_eV": null}, "ground_state": {"method": "r²SCAN", "program": "dft", "energy_above_hull_meV_per_atom": 0, "magnetic_order": "none"}, "notes_on_the_results": {"notes": ["As cut, the slab has an electric field inside, from a polar cut or from charge that passes between its sides, and it wasn't relaxed. Another termination of this face needn't have one. Such a field tilts a slab's levels, and makes its energy depend on its thickness. So its figures are unreliable, and none is given as a value.", "The remaining notes are on the crystal's structure and ground state.", "At its size, the gap in r²SCAN is typically 20 to 40% too narrow, by our tests, and can be under half the real one."], "on_the_method": {"known_error": "None applies, since it gives no value."}}, "run_times": {"this_property": ["The learned potential PET-OMat, first guess at the structure, which DFT may not use (12 atoms): 11 s on 4 vCPUs (AMD EPYC).", "The learned potential PET-OMat, screening and relaxations of candidate slabs, 5 runs (at most 128 atoms): from 70 s (1 face) to 6.8 min (18 faces) on 16 vCPUs (AMD EPYC), summing to 15 min.", "r²SCAN single point, 43 runs: from 13 s (12 atoms, 180 k-points) to 7.0 min (144 atoms, 24 k-points, cell with vacuum) on 16 vCPUs, summing to 1.8 h.", "r²SCAN relaxation in a fixed cell, 15 runs (cell with vacuum): from 44 s (48 atoms, 8 k-points, 6 steps) to 12 min (108 atoms, 16 k-points, 14 steps) on 16 vCPUs (AMD EPYC), summing to 48 min.", "r²SCAN single point with band energies (72 atoms, 50 k-points, bands at 22 k-points, cell with vacuum): 3.8 min on 16 vCPUs (AMD EPYC).", "r²SCAN single point with band energies, 2 runs (12 atoms, bands at 1 k-point): 21 s (80 k-points) and 24 s (96 k-points) on 4 vCPUs (AMD EPYC).", "HSE06 single point with band energies (12 atoms, 80 k-points, bands at 7 k-points): 50 s on 16 vCPUs (Intel Xeon).", "HSE06 single point, 5 runs (cell with vacuum): from 28 min (48 atoms, 8 k-points) to 53 min (72 atoms, 5 k-points) on 16 vCPUs (AMD EPYC), summing to 3.4 h.", "Together these used 101 vCPU-hours.", "These runs were for 8 cuts of its faces together."]}}